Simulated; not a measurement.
{"formula": "RbLiMoO4", "space_group": "Cc", "property": "point defect", "of": {"defect": "Li on Rb's site"}, "method": {"name": "r²SCAN supercell at one k-point, searched from several starting structures in PBEsol, corrected for its size, and set against HSE06's band edges", "program": "VASP 6.6.1, with our DFT code for the band edges and the permittivity, and pydefect 0.10.1 for the correction"}, "notes": ["Charges from +2 to −2 were calculated, in a supercell of 56 atoms whose images lie 11.2 Å apart. There, at one mean-value k-point, away from Γ, VASP relaxed 16 defect structures with PBEsol, and then, with r²SCAN, the best at each charge that the defect held. A relaxation stops, often at its first step in the second functional, once it is predicted to gain under 4 meV more in the first or 8 meV in the second, and that gain is counted. One that runs out of steps may have up to 50 meV left. The size correction (after Kumagai and Oba) uses a static permittivity of 4.9 to 5.7 by axis.", "An electron that might trap itself beside it wasn't sought. Only the nearest neighbours are listed, so longer bonds may be left out.", "The remaining notes are on the crystal's structure and ground state.", "In a wide-gap oxide of Ti, V, Nb, Ta, Mo or W, the gap in r²SCAN is typically 0 to 15% below the measured edge of absorption, by our tests."], "caution": "Some of these results are doubtful; see the notes after them.", "structure": {"cell": {"a": 9.717, "b": 5.668, "c": 10.034, "beta": 111.07}, "sites": [["Rb", "4a", 0, 0.2187, 0], ["Li", "4a", 0.1194, 0.2407, 0.3708], ["Mo", "4a", 0.2444, 0.2499, 0.7468], ["O", "4a", 0.1152, 0.0594, 0.7783], ["O", "4a", 0.2022, 0.4546, 0.2739], ["O", "4a", 0.236, 0.2118, 0.5693], ["O", "4a", 0.4243, 0.1851, 0.8661]], "relaxed_in": "r²SCAN", "starting_structure": "a calculated one from the Materials Project"}, "values": {"stable_charges": null, "transition_levels": null, "formation_energy_with_fermi_level_at_valence_band_top_eV": null, "formation_energy_with_fermi_level_in_mid_gap_eV": null}, "ground_state": {"method": "r²SCAN", "program": "our DFT code", "energy_above_hull_meV_per_atom": 0, "magnetic_order": "none"}, "notes_on_the_results": {"notes": ["The band edges are HSE06's, by our DFT code, 6.1 eV apart. Aligned by the mean electrostatic potential, HSE06's valence-band top lies 0.71 eV below r²SCAN's, and its conduction-band bottom 0.38 eV above r²SCAN's, whose gap is 5.04 eV with the supercell's settings. Unless it is said below, a deep level stays put while those edges move, so its depth changes by that edge's shift.", "The defect's levels aren't settled, since at a charge of +2 the whole cell rearranged. Started from the same rearrangement, the perfect supercell gains nothing that matters in PBEsol, so the rearrangement is the defect's own, and reaches too far for this cell.", "The study goes on without counting those runs of the defect, so none of the numbers below is settled. That leaves no calculated state at a charge of +2, though one there may be stable. It may lie far lower, so any formation energy below may be far too high, and any charge beyond those that were calculated is a guess. As the Fermi level rises through the gap, the defect's charge goes from +1 to 0. (+1/0) lies 0.93 eV above the valence-band top and 5.21 eV below the conduction-band bottom: its hole traps itself on a single O (one with 1 Li, 1 Mo and 1 Rb neighbours). That comes from the closed shell's own orbital, counted from the band edge, which avoids the self-interaction that spreads such a carrier. This level moves with that edge, so HSE06's shift is no part of its depth. This study doesn't try the perfect crystal, which may trap a hole as deeply by itself.", "At a charge of 0, it has 3 O at 2.00 Å and 2 Li at 3.14 to 3.17 Å, where Rb had 8 O at 2.92 to 3.28 Å and 3 Li at 3.30 to 3.48 Å (of which 1 Li is now 4.58 Å away and 5 O are now 3.59 to 4.64 Å away), and lies 1.4 Å off the site. At a charge of +1 the defect has the trapped hole. 64% of its orbital is on one O, with 22% on another O nearby. The first O's bond to Mo, of 1.75 Å, lengthens by 0.10 Å, its bond to Li, of 1.90 Å, lengthens by 0.14 Å, and its bond to Rb, of 2.93 Å, lengthens by 0.11 Å.", "Formation energy, not settled: 0.80 eV with the Fermi level in mid-gap (−0.13 eV at the valence-band top and 0.80 eV at the conduction-band bottom), under the conditions of growth that favour the defect most, with chemical potentials, counted from the elements at 0 K, of −1.85 eV for Li and −1.77 eV for Rb, in equilibrium with solid Li₂MoO₄ from the Materials Project. Under the conditions that favour it least, it costs 0.18 eV more. Where the energy is below zero, the defect would form until it had moved the Fermi level.", "At a charge of +1 the defect can capture an electron from the conduction-band bottom, which frees 5.21 eV. Its luminescence isn't settled, since its levels aren't, so these numbers are only for information. The atoms then move, by 3.7 amu^½ Å in mass-weighted distance, and give 0.96 eV to phonons, so the emission peaks at 4.25 eV. Of that relaxation, 0.35 eV is the correction for the cell's size, mostly for the ions' polarisation beyond it. The motion and its forces are only those within the cell. By the forces that set off that motion, the phonons' mean energy is 72 meV, and so the Huang–Rhys factor is 13. That makes the band 0.62 eV wide at half its height in the cold, and 0.66 eV at 300 K. The two states' parabolas cross 4.7 eV up, which is the classical barrier to capture without light. Any error in HSE06's gap passes into these energies.", "At a charge of +2, 0 and −2 at least one starting structure didn't settle, or rearranged the whole cell, and is left out.", "These further numbers aren't settled. A state at a charge of +2 isn't counted, since the whole cell rearranged. If it is counted, then by r²SCAN's own states, at +2, 0, −1 and −2, without the trapped one, (+2/0) lies 0.02 eV above the valence-band top."], "on_the_method": {"known_error": "This sort of defect wasn't checked systematically, but donors' levels deeper than 0.1 eV were 0.4 eV from measured ones on average, and anion vacancies' 0.6 eV; formation energies were 0.5 eV off for Schottky and Frenkel pairs, nearly all in halides, and a like calculation of neutral oxygen vacancies was 0.8 eV off."}}, "run_times": {"this_property": ["Our DFT code, r²SCAN single point (14 atoms, 32 k-points): 12 s on 4 vCPUs (Intel Xeon).", "Our DFT code, HSE06 single point with band energies (14 atoms, 24 k-points, bands at 2 k-points): 59 s on 16 vCPUs (Intel Xeon).", "Our DFT code, r²SCAN single point with band energies (14 atoms, 75 k-points, bands at 4 k-points): 20 s on 4 vCPUs (Intel Xeon).", "Our DFT code, r²SCAN DFPT Γ-point phonons, permittivity and Born charges with their ground state (14 atoms, 32 k-points, further k-points of its own for the field's response): 32 s on 16 vCPUs (AMD EPYC).", "pydefect, finite-size charge corrections, 24 runs: 2 to 3 s each on 4 vCPUs (AMD EPYC), summing to 55 s.", "Its runs, timed or not, include those on the perfect crystal, and any on an element, but not those behind its hull of competing phases."]}}